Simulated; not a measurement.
{"formula": "Pd8SnSb2", "space_group": "C2/m", "property": "relaxed structure and formation energy", "method": {"name": "r²SCAN", "program": "dft", "known_error": "On alloys and other crystals with few anions or none in our tests, it missed measured formation enthalpies by 0.05 eV per atom and volumes by 1.5% on average. Its competing phases and elements may have used any of our builds. Put on one zero, their energies agreed within 0.13 meV per atom in nine of ten, but about one magnetic run in fifty ended in another state."}, "notes": ["A learned potential took the relaxation's first steps, and DFT finished it. No distortion of lower symmetry was looked for, except any that an order of spins or orbitals brings, so the crystal may be unstable against one.", "The values with spin–orbit coupling rest on a further run, with no atom moved. All the others leave it out.", "The hull is built from a list of measured and predicted phases of these elements, in the same method. Most of those were relaxed by a learned potential and then loosely by DFT, which in a few left the potential's cell as it was.", "In our tests the cohesive energies of 22 transition metals missed by 0.4 eV per atom on average, and a compound carries its elements' errors in proportion.", "The states at the Fermi level are averaged over about 0.1 eV.", "A label such as Pd1 counts that element's sites, in the structure's order.", "The formation energy is relative to fcc Pd (ferromagnetic in r²SCAN, unlike the real metal; the moments lower that metal by about 10 meV per Pd atom), grey Sn and rhombohedral Sb.", "Our list of phases has no other structure of this formula, so none was compared.", "r²SCAN puts grey tin, the reference for Sn, about 0.1 eV per atom too far below white tin, the metal (against the real difference in Mehl et al., arXiv:2010.07168). So a metal's formation energy can be about 0.1 eV too high for each Sn atom, as our fit to measured intermetallics also finds, with a wide scatter. That changes its energy above the hull only where elemental Sn is a competing phase."], "values": {"formation_energy_eV_per_atom": -0.44, "energy_above_hull_meV_per_atom": 30, "cohesive_energy_eV_per_atom": 4.18, "band_gap_eV": 0.0, "states_at_fermi_level_per_eV_per_atom": 0.37, "unenhanced_sommerfeld_coefficient_mJ_per_K2_per_mol_of_atoms": 0.88, "density_g_per_cm3": 10.91, "volume_Å3_per_atom": 16.79, "magnetic_order": "none", "formation_energy_with_spin_orbit_eV_per_atom": -0.432, "band_gap_with_spin_orbit_eV": 0.0, "states_at_fermi_level_with_spin_orbit_per_eV_per_atom": 0.37, "dimensions_of_bonding": 3, "is_polar": false, "nearest_neighbours_Å": {"Pd–Sb": 2.63, "Pd–Sn": 2.73}, "neighbours": {"Pd1": "2 Sb at 2.67 Å, 1 Sn at 2.74 Å and 8 Pd at 2.76 to 3.17 Å", "Pd2": "3 Sb (1 at 2.63 and 2 at 2.75 Å), 1 Sn at 2.73 Å and 8 Pd at 2.88 to 2.99 Å [cuboctahedron]", "Pd3": "3 Sb (1 at 2.66 and 2 at 2.86 Å), 7 Pd at 2.89 to 3.03 Å and 2 Sn at 3.17 Å", "Pd4": "1 Sb at 2.64 Å, 2 Sn at 2.73 Å and 9 Pd at 2.76 to 3.17 Å", "Sn": "12 Pd (6 at 2.73, 2 at 2.74 and 4 at 3.17 Å) [cuboctahedron]", "Sb": "9 Pd at 2.63 to 2.86 Å"}, "shortest_distances_of_other_pairs_Å": {"Sb–Sb": 3.82}, "lowest_mixture_of_other_formulas": [{"formula": "Pd8Sb3", "space_group": "R-3c", "share_of_atoms": 0.667, "formation_energy_eV_per_atom": -0.45, "structure_is_from": "the Materials Project"}, {"formula": "Pd3Sn", "space_group": "Pm-3m", "share_of_atoms": 0.242, "formation_energy_eV_per_atom": -0.5, "structure_is_from": "the Materials Project"}, {"formula": "Pd2Sn", "space_group": "Pnma", "share_of_atoms": 0.091, "formation_energy_eV_per_atom": -0.528, "structure_is_from": "the Materials Project"}], "energy_above_that_mixture_meV_per_atom": 30}, "structure": {"cell": {"a": 14.786, "b": 4.154, "c": 6.422, "beta": 110.57}, "sites": [["Pd", "4i", 0.0892, 0, 0.453], ["Pd", "4i", 0.1724, 0, 0.9316], ["Pd", "4i", 0.3341, 0, 0.7612], ["Pd", "4i", 0.4688, 0, 0.2424], ["Sn", "2a", 0, 0, 0], ["Sb", "4i", 0.3073, 0, 0.3291]], "relaxed_in": "r²SCAN", "before_relaxation": {"source": "a calculated one from the Alexandria database", "space_group": "C2/m", "cell": {"a": 14.858, "b": 4.187, "c": 6.474, "beta": 110.34}, "sites": [["Pd", "4i", 0.0902, 0, 0.4538], ["Pd", "4i", 0.1732, 0, 0.9304], ["Pd", "4i", 0.3361, 0, 0.7657], ["Pd", "4i", 0.4678, 0, 0.2453], ["Sn", "2a", 0, 0, 0], ["Sb", "4i", 0.305, 0, 0.331]]}}, "notes_on_the_results": {"notes": ["The relaxed crystal is itself among the listed phases, one from Alexandria.", "No lower state came from starting with parallel spins."]}, "run_times": {"relaxation_and_ground_state": ["The learned potential PET-MAD, first guess at the structure, which DFT may not use (11 atoms): 17 s on 4 vCPUs (AMD EPYC).", "r²SCAN single point, 2 runs (11 atoms): 11 s (200 k-points, light settings) and 18 s (60 k-points, spin-polarised) on 4 vCPUs.", "r²SCAN single point, 3 runs (11 atoms): from 5 s (200 k-points, spin-polarised, light settings) to 10 s (512 k-points) on 16 vCPUs (AMD EPYC), summing to 23 s.", "r²SCAN relaxation, 2 runs (11 atoms): 25 s (243 k-points, 7 steps) and 60 s (512 k-points, 5 steps) on 16 vCPUs (Intel Xeon).", "r²SCAN single point with band energies (11 atoms, 240 k-points, bands at 366 k-points): 35 s on 16 vCPUs (Intel Xeon).", "r²SCAN single point with density of states (11 atoms, 135 k-points, 1,080-point k-mesh for the density of states): 8 s on 16 vCPUs (AMD EPYC).", "r²SCAN+SOC single point with density of states (11 atoms, 135 k-points, 1,080-point k-mesh for the density of states): 41 s on 16 vCPUs (AMD EPYC).", "Together these used 54 vCPU-minutes."]}}